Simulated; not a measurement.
{"formula": "TiRhPt", "space_group": "P6_3/mmc", "property": "electric field gradients and quadrupole couplings", "method": {"name": "r²SCAN", "program": "dft", "known_error": "These runs use's own PAW data, which differ from the ground state's."}, "notes": ["The gradients are for atoms at rest. Vzz is the tensor's principal value of largest size. A coupling is the size of eQVzz/h, for the isotope's tabulated quadrupole moment Q (Stone, IAEA, INDC(NDS)-0833, 2021).", "Spin–orbit coupling is left out, which can move the gradients at and beside Pt. In our tests it moved some heavy elements' by next to nothing, and Bi's in Bi₂Se₃ by over half.", "We haven't compared a gradient at Pt with measurement, so the known error doesn't cover it."], "caution": "Some of these results are doubtful; see the notes after them.", "structure": {"cell": {"a": 4.337, "c": 5.427}, "sites": [["Ti", "2c", "1/3", "2/3", 0.25], ["Rh", "2d", "1/3", "2/3", 0.75], ["Pt", "2a", 0, 0, 0]], "relaxed_in": "r²SCAN", "starting_structure": "a calculated one from the Alexandria database"}, "values": {"sites": {"Ti": {"Vzz_1e21_V_per_m2": 3.45, "asymmetry": 0.0, "isotope": "49Ti", "quadrupole_coupling_size_MHz": 20.6, "highest_NQR_line_MHz": 4.42}, "Rh": {"Vzz_1e21_V_per_m2": 7.58, "asymmetry": 0.0}, "Pt": {"Vzz_1e21_V_per_m2": -10.6, "asymmetry": 0.0, "Vzz_axis": "along c (towards a neighbouring Pt)"}}}, "ground_state": {"method": "r²SCAN", "program": "dft", "energy_above_hull_meV_per_atom": 45, "magnetic_order": "none"}, "notes_on_the_results": {"notes": ["By Löwdin's projections in the DFT code, Pt's d orbitals hold 8.95 electrons, and dxy + dx²−y² − (dxz + dyz)/2 − dz² is +0.01, with z along the axis of Vzz. These counts move charge from anions to cations, so they compare only between sites with like neighbours, and to about 0.03 electron. A positive imbalance makes Vzz more positive, but uneven p orbitals, which aren't counted, often outweigh it.", "The gradient at Pt is what is left of large parts that cancel.", "At Ti and Rh, a coarser mesh of k-points may change the gradient by up to a quarter, or by 0.04 × 10²¹ V/m² where it is small."]}, "run_times": {"this_property": ["r²SCAN single point with electric field gradients (6 atoms, 5,415 k-points): 26 s on 4 vCPUs (Intel Xeon).", "r²SCAN single point with electric field gradients on a coarser k-mesh as a check (6 atoms, 2,700 k-points): 26 s on 4 vCPUs (Intel Xeon).", "r²SCAN single point (6 atoms, 1,296 k-points): 13 s on 4 vCPUs (AMD EPYC).", "Together these used 4.3 vCPU-minutes."]}}